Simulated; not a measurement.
{"formula": "ScBeB4", "space_group": "Pbam", "property": "plasma frequency and Fermi velocity", "method": {"name": "r²SCAN", "program": "The DFT code and BoltzTraP2 26.3.1", "known_error": "In our tests on 28 metals, its plasma frequencies missed the measured ones by 13% in the median and were mostly too high, most of all in the magnets Fe and FeSn, at 1.7 and 2.6 times the measured."}, "notes": ["BoltzTraP2 interpolated the bands from 460 irreducible k-points. The sums over the Fermi surface are at 300 K, without spin–orbit coupling. The plasma frequency is Drude's, unscreened. All electrons are taken to have one mean free path λ, which isn't calculated. Correlations that make electrons heavier are left out."], "structure": {"cell": {"a": 5.736, "b": 11.094, "c": 3.197}, "sites": [["Sc", "4g", 0.1271, 0.1509, 0], ["Be", "4g", 0.1332, 0.4137, 0], ["B", "4h", 0.0244, 0.6933, 0.5], ["B", "4h", 0.1135, 0.5473, 0.5], ["B", "4h", 0.1345, 0.9683, 0.5], ["B", "4h", 0.2119, 0.814, 0.5]], "relaxed_in": "r²SCAN", "starting_structure": "a calculated one from the Open Quantum Materials Database"}, "values": {"plasma_frequency_eV": 4.74, "rms_fermi_velocity_1e5_m_per_s": 8.48, "resistivity_times_mean_free_path_1e-16_ohm_m2": 20.0, "lowest_plasma_frequency_eV": 3.04, "highest_plasma_frequency_eV": 6.96, "resistivity_times_mean_free_path_along_best_axis_1e-16_ohm_m2": 9.7, "resistivity_times_mean_free_path_along_worst_axis_1e-16_ohm_m2": 44.4}, "ground_state": {"method": "r²SCAN", "program": "dft", "energy_above_hull_meV_per_atom": 0, "magnetic_order": "none"}, "notes_on_the_results": {"notes": ["The plasma frequency is 6.96 eV along c, 3.10 along b and 3.04 along a, with a root mean square of 4.74. On their own k-mesh, these sums have 0.10 states per eV and atom at the Fermi level.", "The resistivity times λ is 9.70 × 10⁻¹⁶ Ω m² along c, 40.9 along b and 44.4 along a, with a harmonic mean of 20.0."]}, "run_times": {"this_property": ["r²SCAN single point with band energies, 5 runs (24 atoms, 216 k-points): from 4 s (bands at 78 k-points) to 42 s (bands at 189 k-points) on 16 vCPUs, summing to 1.7 min.", "BoltzTraP2, band interpolation and Boltzmann transport, 3 runs (24 atoms, 8 bands): from 5 s (78 irreducible k-points) to 8 s (460 irreducible k-points) on 4 vCPUs (Intel Xeon), summing to 19 s.", "Together these used 28 vCPU-minutes."]}}